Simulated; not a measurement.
{"formula": "TiCu3Au4", "space_group": "Pmma", "property": "optical response and colour of a metal", "method": {"name": "r²SCAN", "program": "dft", "known_error": "In our tests on 21 metals, its reflectance near 633 nm missed the measured one by 4 percentage points in the median, but by 19 to 28 in copper, TiN and AuAl₂, and in an earlier test by 38 in VN."}, "notes": ["The spectrum is that of independent particles, without local fields or spin–orbit coupling. The free electrons' damping isn't calculated, but taken as 0.1 eV. The transitions between bands are smeared by 0.1 eV, and their lifetimes, which would smooth peaks and dips, are left out.", "A reflectance is a flat surface's at normal incidence, and the colour is that of its mirror reflection in daylight. They and ε are means over polarisations. The film is free-standing and has that mean ε, and the sunlight is AM1.5G. The sphere is far smaller than the wavelength, and a value for a range is a mean over photon energy. The dip is the lowest clear local minimum from 390 to 750 nm, and its place is only rough.", "r²SCAN puts the filled d bands of Cu and Au too high, so any transitions from them begin too low, in a true metal by some tenths of an eV.", "The lowest plasmon is taken as the first energy at which ε₁ rises through zero with an ε₂ under 2, or under 5 if that zero is sharp."], "values": {"unscreened_plasma_energy_of_free_electrons_eV": 3.34, "least_unscreened_plasma_energy_over_polarisations_eV": 2.99, "polarisation_of_plasmon_and_onset": "along c", "lowest_plasmon_eV": null, "interband_onset_eV": null, "reflectance_percent": {"450 nm": 66, "550 nm": 59, "633 nm": 58, "650 nm": 57}, "permittivity_at_633_nm": {"ε1": 0.03, "ε2": 25}, "dip_in_reflectance": {"wavelength_nm": 690, "reflectance_percent": 57}, "interband_ε2": {"0.5 eV": 80, "0.75 eV": 62, "1 eV": 43, "1.25 eV": 35, "1.5 eV": 26, "2 eV": 25, "3 eV": 15, "5 eV": 6.2}, "colour_CIELAB": {"L*": 81, "a*": 1, "b*": -5, "C*": 5}, "sunlight_absorbed_by_an_opaque_piece_percent": 37, "daylight_through_a_10_nm_film_percent": 18, "width_of_hyperbolic_range_eV": 0.0, "absorption_of_a_small_sphere_in_water_um2_per_um3": {"400 to 700 nm": 11, "700 to 1350 nm": 4.7}, "mean_interband_ε2_from_800_to_2500_nm": 47}, "structure": {"cell": {"a": 9.08, "b": 5.726, "c": 4.638}, "sites": [["Ti", "2a", 0, 0, 0], ["Cu", "2b", 0, 0.5, 0], ["Cu", "2e", 0.25, 0, 0.383], ["Cu", "2f", 0.25, 0.5, 0.389], ["Au", "4h", 0, 0.2545, 0.5], ["Au", "4k", 0.25, 0.2541, 0.8961]], "relaxed_in": "r²SCAN", "starting_structure": "a calculated one from the Alexandria database"}, "ground_state": {"method": "r²SCAN", "program": "dft", "energy_above_hull_meV_per_atom": 55, "magnetic_order": "none"}, "notes_on_the_results": {"notes": ["The free electrons' plasma energy is 3.34 eV (3.3 along a, 3.0 along b and 3.7 along c). The plasmon is given for light polarised along c, where the crystal conducts best. That polarisation's ε₁ first rises through zero at 1.34 eV, but with an ε₂ of 22 that is too damped to count as a plasmon. That polarisation has no plasmon up to 23 eV.", "For light polarised along c, the ε₂ of the transitions between bands is already over 1 at 0.3 eV, the lowest energy that is looked at, so no onset is given.", "At 633 nm, by axis, ε is 6.2 + 24i along a, −12 + 30i along b and 6.2 + 21i along c. Depending on the polarisation, it reflects 53% along a, 68% along b and 51% along c, a contrast of 17 points.", "The absorption of a small sphere of it in water has no strong, clear peak between 0.5 and 5 eV, but rises to 78 μm² per μm³ by 5 eV. The sphere's plasmon needs ε₁ near −3.5 and a small ε₂.", "From 1.35 eV to 2.58 eV, ε₁ is negative for one polarisation and positive for another, and that is the widest of several such stretches. But to count as hyperbolic it has to be larger in size than ε₂ in both, and no such range is 0.05 eV wide. Within that stretch it comes nearest at 2.04 eV, where ε is 6.1 + 25i along a, −13 + 27i along b and 7.1 + 22i along c."]}, "run_times": {"this_property": ["r²SCAN single point with independent-particle optics (16 atoms, 252 k-points, 126-point k-mesh for the optics, 232 bands, k·p interpolation between the k-points): 3.4 min on 4 vCPUs (Intel Xeon)."]}}